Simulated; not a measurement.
{"formula": "BaAg5Sn2", "space_group": "Immm", "property": "plasma frequency and Fermi velocity", "method": {"name": "r²SCAN", "program": "The DFT code and BoltzTraP2 26.3.1", "known_error": "In our tests on 28 metals, its plasma frequencies missed the measured ones by 13% in the median and were mostly too high, most of all in the magnets Fe and FeSn, at 1.7 and 2.6 times the measured."}, "notes": ["BoltzTraP2 interpolated the bands from 1272 irreducible k-points. The sums over the Fermi surface are at 300 K, without spin–orbit coupling. The plasma frequency is Drude's, unscreened. All electrons are taken to have one mean free path λ, which isn't calculated. Correlations that make electrons heavier are left out."], "values": {"plasma_frequency_eV": 4.59, "rms_fermi_velocity_1e5_m_per_s": 7.39, "resistivity_times_mean_free_path_1e-16_ohm_m2": 18.2, "lowest_plasma_frequency_eV": 4.03, "highest_plasma_frequency_eV": 4.92, "resistivity_times_mean_free_path_along_best_axis_1e-16_ohm_m2": 16.2, "resistivity_times_mean_free_path_along_worst_axis_1e-16_ohm_m2": 21.9}, "structure": {"cell": {"a": 4.631, "b": 7.669, "c": 10.781}, "sites": [["Ba", "2a", 0, 0, 0], ["Ag", "2d", 0.5, 0, 0.5], ["Ag", "8l", 0, 0.1782, 0.3647], ["Sn", "4j", 0.5, 0, 0.249]], "relaxed_in": "r²SCAN", "starting_structure": "a calculated one from the Alexandria database"}, "ground_state": {"method": "r²SCAN", "program": "dft", "energy_above_hull_meV_per_atom": 95, "magnetic_order": "none"}, "notes_on_the_results": {"notes": ["The plasma frequency is 4.92 eV along b, 4.76 along a and 4.03 along c, with a root mean square of 4.59. On their own k-mesh, these sums have 0.35 states per eV and atom at the Fermi level.", "The resistivity times λ is 16.2 × 10⁻¹⁶ Ω m² along b, 17.3 along a and 21.9 along c, with a harmonic mean of 18.2."]}, "run_times": {"this_property": ["r²SCAN single point with band energies (8 atoms, 288 k-points, bands at 71 k-points): 33 s on 4 vCPUs (AMD EPYC).", "r²SCAN single point with band energies, 7 runs (8 atoms, 288 k-points): from 17 s to 27 s (both of those: bands at 320 k-points) on 16 vCPUs, summing to 2.6 min.", "BoltzTraP2, band interpolation and Boltzmann transport, 4 runs (8 atoms, 5 bands): from 6 s (71 irreducible k-points) to 11 s (1,272 irreducible k-points) on 4 vCPUs (AMD EPYC), summing to 30 s.", "Together these used 46 vCPU-minutes."]}}